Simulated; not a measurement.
{"material": "amorphous Y₄₃Hf₂₄Zr₂₃Al₁₀ oxide", "family": "amorphous high-κ oxides", "design": {"base": "Y", "second": "Al", "second_percent": 10, "third": "Hf", "third_percent": 24, "fourth": "Zr", "fourth_percent": 23, "nitrogen": 0}, "nominal_atomic_percent": {"Al": 3.66, "Hf": 8.78, "O": 63.44, "Y": 15.72, "Zr": 8.41}, "method": "One cell of this glass, which learned potentials quenched from the melt and DFT then relaxed. One cell's values scatter about the glass's. Springs kept the hot anions from pairing. So fast a quench leaves more disorder than a real glass has, and the composition may really crystallise or unmix. VASP then calculated the cells in r²SCAN+rVV10 at one k-point, without spin. A cell counts as relaxed if no force is over 0.15 eV/Å. A learned potential proposes how the ions follow a strain or a field, and directions in which it slides are pinned. That can leave one cell's modulus a fifth too high. The moduli are Voigt's averages, an upper bound. Neighbours are counted within 1.32 times the cation's usual distance to its three nearest anions, and their means are over the cations. The mean bond length averages each kind of bond's median. The formation energy is from the elements' crystals and molecules, whose runs had their own cutoff and k-meshes, with no correction. The electrons' responses are plain r²SCAN's. The spectrum is of independent electrons on a finer mesh, with the empty bands raised by HSE06's shift. Tauc's line is fitted where α is 30,000 to 200,000 per cm, and no gap is given where it ends well below the cells' lowest transitions. The index is at 633 nm, from ε∞ in a finite field, with that spectrum's dispersion.", "check_against_measurements": {"summary": "Against measurements on dense films and bulk glasses of oxides and oxynitrides, this method's mean error, and its root-mean-square error in a change, were: density 1% low and 5% (45 cases); Young's modulus 18% low and 21% (29 cases); index 1% high and 3% (34 cases); dielectric constant κ 3% low and 37% (76 cases); Tauc gap 13% low and 23% (31 cases, and 1 with no value). Over amorphous materials of all sorts, they were 1% high and 2% for 50 bond lengths, and 1% high and 13% for 53 coordination numbers. No formation energy or thermal conductivity was compared.", "properties": {"density": {"bar": "met", "least_change_taken_as_resolved": "12%"}, "Young's modulus": {"bar": "missed, with an error in a change of 21% (23% among films), against a bar of 11% and 64% for predicting no change", "least_change_taken_as_resolved": "26%"}, "refractive index": {"bar": "missed, with an error in a change of 4.1% among films, against a bar of 3.5% and 19% for predicting no change", "least_change_taken_as_resolved": "7%"}, "dielectric constant κ": {"bar": "missed, with an error in a change of 37% (45% among films), against a bar of 15% and 90% for predicting no change", "least_change_taken_as_resolved": "57%"}, "Tauc gap": {"bar": "missed, with an error in a change of 23%, against a bar of 9% and 39% for predicting no change", "least_change_taken_as_resolved": "26%"}, "mean bond length": {"bar": "missed, with an error in a change of 2.7% among films, against a bar of 2% and 22% for predicting no change", "least_change_taken_as_resolved": "4%"}, "mean coordination number": {"bar": "missed, with an error in a change of 13% (15% among films), against a bar of 10% and 69% for predicting no change", "least_change_taken_as_resolved": "17%"}}}, "atoms_in_the_cell": {"Al": 3, "Hf": 9, "O": 63, "Y": 15, "Zr": 9}, "density_g_per_cm3": 6.375, "youngs_modulus_gpa": 133.557, "mean_coordination": 6.417, "mean_bond_length_angstrom": 2.172, "formation_energy_ev_per_atom": -3.738, "static_dielectric_constant": 21.516, "refractive_index": 2.065, "tauc_gap_ev": 5.258, "bulk_modulus_gpa": 115.669, "shear_modulus_gpa": 51.071, "electronic_dielectric_constant": 4.139, "hse06_gap_between_levels_at_gamma_ev": 5.206, "failures": [], "structure_from_the_learned_potential": {"cubic_cell_side_angstrom": 10.807, "positions_angstrom": {"Al": [[0.866, 4.622, 1.254], [8.912, 3.441, 8.31], [4.456, 10.312, 2.335]], "Hf": [[0.868, 4.842, 7.264], [4.944, 6.125, 6.68], [1.697, 10.53, 7.334], [7.356, 4.291, 2.704], [3.944, 2.634, 1.727], [7.569, 4.474, 5.912], [4.362, 1.357, 9.452], [4.67, 10.159, 5.878], [6.065, 7.588, 0.903]], "O": [[6.89, 5.716, 7.407], [10.506, 4.099, 8.776], [5.532, 4.564, 5.45], [8.048, 10.037, 7.931], [5.648, 1.31, 5.792], [8.089, 4.128, 9.703], [9.495, 4.001, 6.586], [8.125, 5.613, 4.338], [3.32, 2.87, 3.83], [5.387, 8.081, 7.202], [0.301, 2.213, 3.903], [3.802, 10.045, 4.061], [4.081, 6.649, 1.183], [2.59, 4.192, 1.586], [2.682, 2.001, 10.624], [4.816, 3.398, 10.664], [4.727, 0.364, 0.384], [8.619, 0.179, 3.244], [8.362, 0.979, 5.876], [5.574, 1.014, 2.688], [0.148, 4.802, 2.793], [2.677, 7.526, 9.879], [0.31, 0.927, 10.641], [0.39, 10.579, 5.671], [5.838, 9.105, 2.221], [2.765, 10.611, 9.207], [8.765, 10.739, 0.456], [9.456, 7.053, 9.29], [0.74, 1.382, 7.982], [5.43, 3.825, 2.425], [6.563, 9.909, 5.01], [2.423, 6.586, 3.322], [5.977, 8.529, 9.955], [8.1, 7.861, 6.144], [6.478, 1.629, 9.536], [4.618, 2.832, 8.084], [0.047, 3.303, 0.541], [4.634, 5.557, 8.614], [6.365, 6.297, 2.61], [0.294, 9.314, 8.235], [7.202, 3.161, 7.489], [8.842, 5.338, 1.797], [2.121, 4.163, 8.787], [6.561, 5.851, 10.511], [0.372, 5.945, 5.198], [4.697, 7.158, 4.872], [3.119, 9.271, 1.482], [5.128, 10.778, 7.963], [0.584, 10.709, 2.265], [1.046, 6.034, 0.237], [2.994, 0.877, 2.134], [2.989, 9.025, 6.727], [0.695, 8.952, 0.187], [7.925, 2.565, 1.756], [8.12, 7.745, 0.827], [9.039, 1.698, 8.359], [3.026, 5.367, 6.074], [0.258, 7.618, 2.456], [1.225, 6.775, 7.589], [8.958, 8.249, 3.729], [1.442, 3.275, 6.143], [7.579, 3.082, 4.363], [3.017, 0.782, 6.111]], "Y": [[9.625, 9.215, 1.847], [3.3, 5.321, 10.272], [3.96, 2.872, 6.025], [6.795, 7.82, 4.216], [7.43, 7.883, 8.151], [6.874, 0.859, 0.775], [9.005, 9.663, 5.542], [9.712, 10.705, 9.304], [10.007, 1.68, 1.913], [1.899, 0.607, 3.996], [2.231, 7.299, 5.416], [1.576, 4.142, 4.155], [10.361, 1.95, 6.036], [4.172, 8.818, 8.905], [4.387, 5.638, 3.202]], "Zr": [[8.558, 5.897, 10.729], [1.95, 10.78, 0.553], [9.945, 6.369, 3.613], [6.077, 4.087, 9.155], [0.654, 7.63, 9.334], [0.952, 2.65, 9.616], [7.051, 1.08, 4.134], [2.088, 7.572, 1.464], [7.015, 1.016, 7.566]]}}, "structure_relaxed_by_dft": {"cubic_cell_side_angstrom": 10.81, "positions_angstrom": {"Al": [[0.852, 4.63, 1.247], [8.93, 3.452, 8.294], [4.451, 10.311, 2.327]], "Hf": [[0.919, 4.859, 7.254], [4.951, 6.12, 6.703], [1.692, 10.537, 7.337], [7.354, 4.297, 2.701], [3.944, 2.637, 1.728], [7.564, 4.473, 5.912], [4.358, 1.345, 9.457], [4.672, 10.167, 5.883], [6.071, 7.565, 0.915]], "O": [[6.9, 5.739, 7.389], [10.534, 4.101, 8.748], [5.52, 4.576, 5.445], [8.037, 10.052, 7.932], [5.647, 1.312, 5.789], [8.12, 4.145, 9.684], [9.486, 4.0, 6.573], [8.133, 5.613, 4.348], [3.333, 2.891, 3.825], [5.378, 8.089, 7.201], [0.302, 2.224, 3.891], [3.797, 10.045, 4.063], [4.084, 6.648, 1.192], [2.575, 4.184, 1.564], [2.685, 1.984, 10.622], [4.825, 3.363, 10.682], [4.73, 0.314, 0.362], [8.619, 0.179, 3.256], [8.359, 0.992, 5.873], [5.566, 1.009, 2.679], [0.144, 4.812, 2.789], [2.68, 7.521, 9.896], [0.303, 0.932, 10.632], [0.396, 10.584, 5.664], [5.823, 9.092, 2.222], [2.758, 10.61, 9.202], [8.77, 10.757, 0.463], [9.45, 7.08, 9.295], [0.742, 1.386, 7.978], [5.434, 3.829, 2.412], [6.554, 9.916, 5.006], [2.424, 6.549, 3.329], [5.978, 8.469, 9.949], [8.096, 7.875, 6.134], [6.483, 1.645, 9.542], [4.633, 2.813, 8.084], [0.038, 3.312, 0.529], [4.658, 5.536, 8.632], [6.373, 6.294, 2.628], [0.297, 9.328, 8.241], [7.206, 3.172, 7.496], [8.849, 5.345, 1.805], [2.142, 4.172, 8.796], [6.564, 5.797, 10.582], [0.39, 5.939, 5.204], [4.67, 7.156, 4.891], [3.108, 9.274, 1.496], [5.133, 10.776, 7.964], [0.587, 10.726, 2.258], [1.019, 6.05, 0.243], [3.005, 0.875, 2.131], [2.992, 9.037, 6.733], [0.698, 8.958, 0.183], [7.921, 2.568, 1.761], [8.123, 7.737, 0.832], [9.043, 1.706, 8.36], [3.015, 5.367, 6.14], [0.28, 7.642, 2.491], [1.227, 6.806, 7.587], [8.948, 8.253, 3.724], [1.45, 3.268, 6.135], [7.557, 3.088, 4.362], [3.018, 0.787, 6.116]], "Y": [[9.624, 9.223, 1.854], [3.307, 5.328, 10.278], [3.947, 2.875, 6.037], [6.791, 7.825, 4.227], [7.441, 7.891, 8.15], [6.87, 0.86, 0.771], [9.001, 9.681, 5.525], [9.706, 10.707, 9.304], [10.006, 1.683, 1.904], [1.91, 0.615, 3.997], [2.266, 7.315, 5.411], [1.575, 4.15, 4.144], [10.371, 1.962, 6.023], [4.176, 8.827, 8.914], [4.393, 5.624, 3.213]], "Zr": [[8.576, 5.894, 10.736], [1.943, 10.784, 0.55], [9.949, 6.374, 3.621], [6.092, 4.065, 9.19], [0.646, 7.635, 9.335], [0.949, 2.655, 9.612], [7.043, 1.089, 4.136], [2.091, 7.571, 1.464], [7.017, 1.03, 7.569]]}}, "run_times": ["melt and quench on the learned potential PET-MAD-S 1.6 (with VASP's single points, to correct its pressure), 6 runs (98 to 101 atoms): 7,860 to 15,168 s each on 4 vCPUs (AMD EPYC).", "r²SCAN+rVV10 relaxation in VASP, 6 runs (98 to 101 atoms): 376 to 578 s each on 16 vCPUs (AMD EPYC).", "r²SCAN response to a field in VASP, 4 runs (98 to 101 atoms): 1,088 to 2,977 s each on 16 vCPUs (AMD EPYC, Intel Xeon).", "r²SCAN+rVV10 force constants in VASP, 4 runs (98 to 101 atoms): 642 to 728 s each on 16 vCPUs (AMD EPYC, Intel Xeon).", "r²SCAN+rVV10 elastic constants in VASP, 6 runs (98 to 101 atoms): 696 to 1,882 s each on 16 vCPUs (AMD EPYC, Intel Xeon).", "HSE06 levels in VASP, 4 runs (98 to 101 atoms): 213 to 429 s each on 16 vCPUs (AMD EPYC, Intel Xeon).", "r²SCAN optical spectrum in VASP, 4 runs (98 to 101 atoms): 636 to 1,090 s each on 16 vCPUs (AMD EPYC, Intel Xeon)."]}